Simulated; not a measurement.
{"material": "amorphous Zn₆₈W₂₀Ge₁₂ oxide", "nominal_atomic_percent": {"Ge": 4.76, "O": 60.32, "W": 7.94, "Zn": 26.98}, "how_its_cells_were_made": "The learned potential PET-MAD-S 1.6 cooled 6 melts of about 101 atoms (starting temperature 2500 to 4000 K) at 55 to 87 K/ps, with its pressure corrected to DFT's, to 45% of their starting temperature, and then to 300 K in a few ps. VASP, in r²SCAN+rVV10 without spin, then relaxed each glass's atoms and volume at 0 K. Springs kept the hot anions from pairing. So fast a quench leaves more disorder than a real glass has, and the composition may really crystallise or unmix.", "cells": 6, "density": {"method": "The volume that VASP's r²SCAN+rVV10 gave after the learned potential's quench.", "known_error": "It was 4% from the measured density (root mean square) in 45 oxide glasses and dense films.", "g_per_cm3": 5.87}, "thermal_conductivity": {"method": "Calculated by the harmonic theory of Allen and Feldman, in r²SCAN+rVV10 without spin, by our plane-wave PAW DFT code. That relaxed each cell's atoms again at its volume, to 0.003 eV/Å, and found its force constants by perturbation theory, at 500 eV and Γ. They were interpolated to 4×4×4 wavevectors, with the long-ranged forces of the Born charges. A mode's diffusivity sums its couplings to the others by the heat flux, and we gave that sum's delta function a Gaussian's standard deviation of 0.93 to 0.96 meV, which is four spacings of the lower half of the modes. The modes have Bose–Einstein statistics, and the structure is frozen at every temperature. Anharmonicity, the long free paths of sound waves, any electrons' heat and a film's interfaces are left out.", "known_error": "It usually reads low, and it failed its check on films. For about 55 bulk oxide glasses at room temperature, it gave a median 0.8 of the measured value, and 0.65 to 1.1 for eight in ten. About a quarter of those were measured as diffusivities, which we multiplied by our own heat capacities. For 19 oxide and nitride films the median was 0.8 too, but that range was 0.5 to 1.6, and it predicted the changes between one laboratory's films no better than assuming none. In–Zn and In–Ga–Zn oxides read 0.45 to 0.75, and no oxide of Hf or Zr could be checked. Other temperatures are nearly unchecked, and the cold values can be much lower still, as Si₃N₄'s was at 100 K.", "numerical_tests": "In tests on three to fourteen oxide cells each, other k-points, a higher cutoff or HSE06 moved the value at 300 K by under 2%. Twice the atoms moved Al₂O₃'s by 2%, and SiO₂'s by −1 ± 8%. VASP's force constants, with our own sum, agreed within 3% in two cells.", "at_300_k_w_per_m_k": 0.623, "its_standard_error_over_the_cells": 0.02, "by_cell_at_300_k_w_per_m_k": {"1": 0.611, "2": 0.656, "3": 0.555, "4": 0.58, "5": 0.672, "6": 0.665}, "thermal_diffusivity_at_300_k_mm2_per_s": 0.252, "by_temperature_w_per_m_k": {"100 K": 0.383, "150 K": 0.484, "200 K": 0.548, "250 K": 0.592, "300 K": 0.623, "400 K": 0.663, "500 K": 0.685, "600 K": 0.699}}, "minimum_thermal_conductivity": {"method": "Cahill and Pohl's formula, for comparison, with the speeds of sound from Voigt's averages of VASP's r²SCAN+rVV10 elastic constants. For those a learned potential proposed how the ions follow a strain.", "known_error": "For about 75 oxides and nitrides, the value at 300 K was a median 1.0 times the measured one, and 0.7 to 1.6 for eight in ten. Such cells' Young's moduli average about a fifth under the measured ones, so the speeds are probably a tenth low.", "longitudinal_and_transverse_speeds_km_per_s": [4.22, 2.16], "at_300_k_w_per_m_k": 0.8, "at_high_temperature_w_per_m_k": 0.87}, "thermodynamics": {"method": "Our harmonic sums over the same r²SCAN+rVV10 modes of our DFT code, at constant volume.", "known_error": "They weren't checked against measurements. They leave out anharmonicity, expansion, the glass transition and the configurational entropy.", "heat_capacity_j_per_g_k": {"100 K": 0.203, "150 K": 0.283, "200 K": 0.343, "250 K": 0.387, "300 K": 0.42, "400 K": 0.464, "500 K": 0.49, "600 K": 0.506}, "vibrational_entropy_at_300_k_j_per_k_and_mole_of_atoms": 22.5, "zero_point_energy_mev_per_atom": 66.1}, "vibrations": {"method": "Our sums over the same harmonic r²SCAN+rVV10 modes and Allen–Feldman diffusivities of our DFT code, with the cells pooled. A participation ratio is 1 where all atoms share a mode's energy equally.", "known_error": "They weren't checked against measurements. In four cells of various glasses, VASP's wavenumbers agreed within about 5 cm⁻¹ (root mean square). So small a cell describes the lowest band poorly, and overstates a localised mode's participation ratio.", "columns": ["per cent of the modes", "their mean diffusivity in mm²/s", "per cent of the conductivity at 300 K", "their mean participation ratio at Γ", "per cent of the infrared intensity at Γ, by the Born charges of every cell"], "by_wavenumber_per_cm": {"0 to 100": [13.4, 0.416, 28.6, 0.28, 1.3], "100 to 200": [21.8, 0.31, 33.7, 0.36, 6.2], "200 to 300": [16.0, 0.22, 16.3, 0.37, 8.7], "300 to 400": [12.4, 0.176, 9.0, 0.28, 13.0], "400 to 500": [10.6, 0.144, 5.5, 0.18, 14.1], "500 to 600": [7.3, 0.106, 2.3, 0.11, 11.8], "600 to 700": [4.6, 0.121, 1.3, 0.08, 13.9], "700 to 800": [6.5, 0.158, 2.0, 0.11, 18.2], "800 to 900": [4.8, 0.156, 1.2, 0.1, 10.2], "900 to 1000": [2.6, 0.033, 0.1, 0.04, 2.6], "1000 to 1100": [0.1, 0.001, 0.0, 0.01, 0.0]}}, "dielectric_response": {"method": "Perturbation theory in r²SCAN+rVV10 by our DFT code, on a shifted 2×2×2 mesh, with the ions' part from the harmonic modes at Γ. One soft mode can dominate that part in a cell, so these are medians over every cell.", "known_error": "These weren't themselves checked against measurements. In 356 oxide cells both constants were a median 2% above those of a method in VASP, whose static constant erred by about 25% against measured oxides. That one was 1.6 to 1.8 times too high for five of nine films with much La or Zr, and only 0.4 to 0.6 of the four highest measured constants, those of Nb₂O₅, SrTa₂O₆, LaLuO₃ and a bismuth borate.", "electronic_dielectric_constant": 3.88, "static_dielectric_constant": 13.9, "mean_born_charges_e": {"Ge": 3.34, "O": -1.95, "W": 5.27, "Zn": 2.26}}, "run_times": ["r²SCAN+rVV10 relaxation, perturbation theory with a field and Allen–Feldman sums in our DFT code, 6 runs (98 to 103 atoms): 580 to 710 s each on 16 vCPUs (AMD EPYC)."]}